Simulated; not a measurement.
{"formula": "Tl2CdSnSe4", "space_group": "I-42m", "property": "the gap and the moments in a hybrid functional", "method": {"name": "a hybrid functional, starting from the crystal as relaxed in r²SCAN+rVV10", "program": "dft", "settings": {"hybrid": "r2SCAN0"}, "run_in": "r²SCAN0", "as_run": ["The DFT code calculated the crystal as relaxed in r²SCAN+rVV10, with no atom moved, in r²SCAN0, which has 25% exact exchange at every range, with the rest of exchange and correlation from r²SCAN."], "in_general": "Bands and any moments are made self-consistent in the hybrid from the ground state's magnetic order, with atoms held and without spin–orbit coupling. The less a crystal screens, the more exact exchange it needs. In our tests against 125 nonmagnetic solids' measured gaps, HSE06 was mostly nearer where PBE0 gave under 5 eV, which averaged 0.5 too wide. PBE0 was nearer above. Beyond 6.5 eV both fell short. The DFT code gives the levels and the moments, and our own scripts find the band edges among them.", "caveats": ["Spin–orbit coupling, which is left out, may narrow this gap. In our tests on 202 insulators with thallium, pooled over methods from PBE and r²SCAN to hybrids and G₀W₀, it took 0.15 eV off the gap in the median, and up to 1.0."]}, "notes": ["The DFT code calculated the crystal as relaxed in r²SCAN+rVV10, with no atom moved, in r²SCAN0, which has 25% exact exchange at every range, with the rest of exchange and correlation from r²SCAN."], "structure": {"cell": {"a": 8.045, "c": 6.885}, "sites": [["Tl", "4c", 0, 0.5, 0], ["Cd", "2a", 0, 0, 0], ["Sn", "2b", 0, 0, 0.5], ["Se", "8i", 0.1739, 0.1739, 0.2655]], "relaxed_in": "r²SCAN+rVV10", "starting_structure": "a calculated one, made by putting other elements into a structure from the Materials Project or the Crystallography Open Database and relaxing it with the learned potential PET-OMat"}, "values": {"band_gap_by_r²SCAN0_in_eV": 2.0}, "notes_on_the_results": {"notes": ["Band gap (r²SCAN0): 2.00 eV, direct, at the zone-boundary point k = (1, 0, 0). Spin–orbit coupling, which is left out, may narrow this gap. In our tests on 202 insulators with thallium, pooled over methods from PBE and r²SCAN to hybrids and G₀W₀, it took 0.15 eV off the gap in the median, and up to 1.0. r²SCAN+rVV10's own gap is 0.92 eV, and direct. Here k is in the reciprocal axes of the conventional cell."]}, "run_times": {"this_calculation": ["r²SCAN0 single point (8 atoms, 4×4×4 k-mesh): 27 s on 16 vCPUs (AMD EPYC).", "r²SCAN0 single point with band energies (8 atoms, 4×4×4 k-mesh, bands at 2 k-points): 49 s on 16 vCPUs (AMD EPYC).", "Together these used 20 vCPU-minutes."]}}